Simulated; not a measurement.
{"formula": "Ba2PbOsO6", "space_group": "P-1", "property": "electric field gradients and quadrupole couplings", "method": {"name": "r²SCAN", "program": "dft", "known_error": "These runs use the DFT code's usual PAW data, as the ground state did."}, "notes": ["The gradients are for atoms at rest. Vzz is the tensor's principal value of largest size. A coupling is the size of eQVzz/h, for the isotope's tabulated quadrupole moment Q (Stone, IAEA, INDC(NDS)-0833, 2021). A site's number counts its element's sites in the structure's order.", "Spin–orbit coupling is left out, which can move the gradients at and beside Pb and Os. In our tests it moved some heavy elements' by next to nothing, and Bi's in Bi₂Se₃ by over half.", "We haven't compared a gradient at Pb and Os with measurement, so the known error doesn't cover it.", "The gradients are those of the magnetic state, whose order, uneven filling of the orbitals or slight distortion can give a site a gradient or an asymmetry that the structure's symmetry forbids. Where it makes a site's atoms differ, the largest is given. An NQR line leaves out the hyperfine field of that order, which would split it.", "The gradient at Os depends on how its open d shell is filled, which spin–orbit coupling, left out here, can change. In our tests on four salts of Fe with nearly degenerate d orbitals, the splittings were mostly 1.6 to 3 times too large.", "The remaining notes are on the crystal's structure and ground state.", "The crystal's structure is within 0.1 Å of space group C2/m.", "Without a U, r²SCAN can turn an insulating oxide or halide with moments into a metal.", "The magnetic orders were compared without spin–orbit coupling, which is strong on Os, and can change which is lowest.", "r²SCAN can give a metal moments that are too large, or that the real one lacks, and can choose the wrong order."], "caution": "Some of these results are doubtful; see the notes after them.", "values": {"sites": {"Ba": {"Vzz_1e21_V_per_m2": -5.01, "asymmetry": 0.93, "isotope": "137Ba", "quadrupole_coupling_size_MHz": 28.6, "highest_NQR_line_MHz": 16.2}, "Pb": {"Vzz_1e21_V_per_m2": 2.68, "asymmetry": 0.71}, "Os": {"Vzz_1e21_V_per_m2": -12.5, "asymmetry": 0.43, "Vzz_axis": "at 90° to its shortest bond (to O)", "isotope": "189Os", "quadrupole_coupling_size_MHz": 259, "highest_NQR_line_MHz": 134}, "O1": {"Vzz_1e21_V_per_m2": 5.87, "asymmetry": 0.48, "isotope": "17O", "quadrupole_coupling_size_MHz": 3.63, "highest_NQR_line_MHz": 1.05}, "O2": {"Vzz_1e21_V_per_m2": 4.67, "asymmetry": 0.44, "isotope": "17O", "quadrupole_coupling_size_MHz": 2.89, "highest_NQR_line_MHz": 0.838}, "O3": {"Vzz_1e21_V_per_m2": 6.08, "asymmetry": 0.4, "isotope": "17O", "quadrupole_coupling_size_MHz": 3.77, "highest_NQR_line_MHz": 1.1}}}, "structure": {"cell": {"a": 6.006, "b": 6.012, "c": 6.119, "alpha": 118.57, "beta": 90.68, "gamma": 119.86}, "sites": [["Ba", "2i", 0.2468, 0.493, 0.7386], ["Pb", "1a", 0, 0, 0], ["Os", "1f", 0.5, 0, 0.5], ["O", "2i", 0.2262, 0.9895, 0.6676], ["O", "2i", 0.2888, 0.924, 0.2053], ["O", "2i", 0.319, 0.5573, 0.3279]], "relaxed_in": "r²SCAN", "starting_structure": "a calculated one, made by putting other elements into a structure from the Materials Project or the Crystallography Open Database and relaxing it with the learned potential PET-OMat"}, "ground_state": {"method": "r²SCAN", "program": "dft", "energy_above_hull_meV_per_atom": 49, "magnetic_order": "ferromagnetic"}, "notes_on_the_results": {"notes": ["By Löwdin's projections in the DFT code, Os's d orbitals hold 5.60 electrons, and dxy + dx²−y² − (dxz + dyz)/2 − dz² is −0.20, with z along the axis of Vzz. These counts move charge from anions to cations, so they compare only between sites with like neighbours, and to about 0.03 electron. A positive imbalance makes Vzz more positive, but uneven p orbitals, which aren't counted, often outweigh it.", "At Ba, Pb, O1, O2 and O3, a coarser mesh of k-points may change the gradient by up to a quarter, or by 0.04 × 10²¹ V/m² where it is small.", "Where the asymmetry is near 1, Vzz's sign and axis say little.", "The remaining notes are on the crystal's structure and ground state.", "The crystal's relaxation began in space group R-3 with 10 atoms in the primitive cell, and didn't keep that symmetry.", "Spin–orbit coupling takes the ground state's density of states at the Fermi level from 0.37 to 0.29 per eV per atom."]}, "run_times": {"this_property": ["r²SCAN single point with electric field gradients (20 atoms, 648 k-points, spin-polarised): 3.4 min on 16 vCPUs (Intel Xeon).", "r²SCAN single point with electric field gradients on a coarser k-mesh as a check (20 atoms, 256 k-points, spin-polarised): 53 s on 16 vCPUs (Intel Xeon).", "r²SCAN single point (20 atoms, 256 k-points, spin-polarised): 2.1 min on 16 vCPUs (Intel Xeon).", "Together these used 1.7 vCPU-hours."]}}